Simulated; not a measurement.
{"material": "amorphous In₂O₃ on InP", "family": "amorphous insulators on silicon, germanium and other cubic channels", "design": {"channel": "InP", "host": "In", "guest": null, "share": 0.1, "nitrogen": 0}, "what": "one periodic stack of amorphous In₂O₃ and InP(001), with two interfaces", "formula": "In112O108P40", "method": "A stack is periodic, with two abrupt interfaces on InP(001), and has no native oxide, interlayer, hydrogen or fixed charge. Both of the channel's faces end in In. The insulator has just enough extra anions to take the electrons of the faces' cut bonds. The insulator was melted and quenched between the faces by the learned potential PET-MAD, with every mass set to 25 u, under restraints that keep the channel whole, its back bonds free of anions, the anions apart and the film unpolarised. Then r²SCAN relaxed it for up to about eight steps at one k-point, with the channel's inner planes held, and lined up the two sides by the potentials at their atoms. The insulator's edges are medians over 6 cells of the glass alone, which PET-MAD quenched and r²SCAN relaxed. They are from PBE0 with 1/ε∞ of exact exchange, in one snapshot of PET-MAD's zero-point and 300 K vibrations. The channel's edges are HSE06's at r²SCAN's lattice, with the valence edge raised as spin–orbit coupling raises r²SCAN's. The code is our DFT code, but for the channel's lattice and spin–orbit shift and the glass's ε∞, which are VASP's.", "check_against_measurements": {"summary": "This method failed its check, against internal photoemission from one group on 12 channels and photoemission from seven groups on silicon. Between channels, a change in the insulator's conduction edge over the channel's valence edge was 0.68 eV off (root mean square), where 0.5 was allowed and predicting no change gives 0.70. A change of insulator was 0.69 eV off for electrons, against 0.64, and 0.87 for holes, against 0.92. Without silica, both were about twice as far off as predicting no change. Against internal photoemission, the conduction edges of insulators other than silica lay 0.5 eV too low on silicon, on average, and 0.5 eV too high on germanium. Barriers for holes were 0.7 eV too high on average, and Al₂O₃'s and HfO₂'s on silicon 0.9 to 2.3 eV too high. Nine of the alloy channels weren't compared, SiGe among them. The channel's gap, which the barrier for electrons subtracts, is unchecked, as are the density, the permittivity and the bonds.", "properties": {}}, "caveats": ["The potential feels no long-range field, and it sets where the ions near the interface end up, and so the interface's dipole. Melting eight pairs again in r²SCAN moved their mean barriers by up to 0.7 eV, and the standard errors leave that out.", "A stack has a gap if r²SCAN gives it over 0.3 eV at its one k-point. The others are averaged in, and the mean is unsound if they are the majority.", "By our own rule, a cell is partly crystallised if its cations' strongest Bragg peak is over half a perfect crystal's. Glassy ones have 0.15 to 0.4 of it, and some lie between.", "The hybrid's gaps of these glasses can miss those of real films by about 2 eV either way. Silica's is 9.9 eV against a measured 8.9 (Afanas'ev and Stesmans, 2000)."], "this_stack": {"electron_barrier_ev": -1.304, "hole_barrier_ev": 2.329, "r2scan_gap_at_one_k_point_ev": 0.37}, "mean_of_all_stacks": {"electron_barrier_ev": null, "hole_barrier_ev": null, "percent_with_a_gap": 40.0}, "partly_crystallised": false, "strongest_bragg_peak_of_the_cations": 0.174, "mean_atom_of_the_channel_faces": {"bonds_to_insulator_anions": 2.562, "bonds_to_insulator_cations": 0.0, "bonds_along_the_face": 0.0, "share_with_under_four_bonds": 0.0}, "largest_force_left_ev_angstrom": 0.895, "quench_ps": 14.4, "structure_from_learned_potential": {"lattice_angstrom": [[11.81, 0.0, 0.0], [0.0, 11.81, 0.0], [0.0, 0.0, 33.843]], "sites_fractional": [["In", 0.0097, 0.0199, 0.4295], ["In", 0.2566, 0.2144, 0.4417], ["In", 0.013, 0.4905, 0.4341], ["In", 0.2649, 0.7832, 0.4502], ["In", 0.5092, 0.0234, 0.4377], ["In", 0.7747, 0.2646, 0.4434], ["In", 0.509, 0.5094, 0.4306], ["In", 0.7339, 0.7676, 0.4447], ["P", 0.1409, 0.367, 0.393], ["P", 0.3787, 0.1261, 0.3883], ["P", 0.1325, 0.8717, 0.3954], ["P", 0.3673, 0.6381, 0.3967], ["P", 0.6349, 0.3726, 0.3929], ["P", 0.8751, 0.1391, 0.3904], ["P", 0.6258, 0.8839, 0.3937], ["P", 0.8793, 0.6361, 0.3975], ["In", 0.0069, 0.2586, 0.3483], ["In", 0.2501, 0.9976, 0.3488], ["In", 0.0014, 0.7499, 0.3508], ["In", 0.253, 0.5044, 0.3505], ["In", 0.5058, 0.2569, 0.3486], ["In", 0.7531, 0.0037, 0.3495], ["In", 0.5002, 0.7523, 0.3508], ["In", 0.7581, 0.5073, 0.3515], ["P", 0.125, 0.125, 0.3053], ["P", 0.375, 0.375, 0.3053], ["P", 0.125, 0.625, 0.3053], ["P", 0.375, 0.875, 0.3053], ["P", 0.625, 0.125, 0.3053], ["P", 0.875, 0.375, 0.3053], ["P", 0.625, 0.625, 0.3053], ["P", 0.875, 0.875, 0.3053], ["In", 0.0, 0.0, 0.2617], ["In", 0.25, 0.25, 0.2617], ["In", 0.0, 0.5, 0.2617], ["In", 0.25, 0.75, 0.2617], ["In", 0.5, 0.0, 0.2617], ["In", 0.75, 0.25, 0.2617], ["In", 0.5, 0.5, 0.2617], ["In", 0.75, 0.75, 0.2617], ["P", 0.125, 0.375, 0.2181], ["P", 0.375, 0.125, 0.2181], ["P", 0.125, 0.875, 0.2181], ["P", 0.375, 0.625, 0.2181], ["P", 0.625, 0.375, 0.2181], ["P", 0.875, 0.125, 0.2181], ["P", 0.625, 0.875, 0.2181], ["P", 0.875, 0.625, 0.2181], ["In", 0.0, 0.25, 0.1745], ["In", 0.25, 0.0, 0.1745], ["In", 0.0, 0.75, 0.1745], ["In", 0.25, 0.5, 0.1745], ["In", 0.5, 0.25, 0.1745], ["In", 0.75, 0.0, 0.1745], ["In", 0.5, 0.75, 0.1745], ["In", 0.75, 0.5, 0.1745], ["P", 0.125, 0.125, 0.1309], ["P", 0.375, 0.375, 0.1309], ["P", 0.125, 0.625, 0.1309], ["P", 0.375, 0.875, 0.1309], ["P", 0.625, 0.125, 0.1309], ["P", 0.875, 0.375, 0.1309], ["P", 0.625, 0.625, 0.1309], ["P", 0.875, 0.875, 0.1309], ["In", 0.9984, 0.004, 0.0885], ["In", 0.2515, 0.2506, 0.0854], ["In", 0.0025, 0.5009, 0.0834], ["In", 0.2541, 0.7442, 0.0854], ["In", 0.502, 0.9988, 0.0844], ["In", 0.7508, 0.2481, 0.0873], ["In", 0.5032, 0.4962, 0.0855], ["In", 0.7487, 0.7488, 0.0863], ["P", 0.1318, 0.3736, 0.039], ["P", 0.3854, 0.1341, 0.0405], ["P", 0.121, 0.8761, 0.0467], ["P", 0.3833, 0.6211, 0.0398], ["P", 0.6211, 0.3599, 0.043], ["P", 0.8843, 0.1343, 0.0443], ["P", 0.6287, 0.8705, 0.0399], ["P", 0.8654, 0.6225, 0.0406], ["In", 0.9966, 0.2594, 0.9916], ["In", 0.2325, 0.0207, 0.0073], ["In", 0.9746, 0.776, 0.0028], ["In", 0.2854, 0.4728, 0.9941], ["In", 0.5182, 0.2393, 0.9844], ["In", 0.7739, 0.9971, 0.0019], ["In", 0.5207, 0.7295, 0.9904], ["In", 0.7478, 0.4693, 0.9957], ["O", 0.7539, 0.1561, 0.7079], ["In", 0.5766, 0.9943, 0.9272], ["O", 0.0083, 0.3196, 0.5553], ["O", 0.6293, 0.6163, 0.4581], ["O", 0.8792, 0.0013, 0.8856], ["O", 0.8467, 0.4908, 0.5391], ["O", 0.8183, 0.5319, 0.8356], ["O", 0.5925, 0.9566, 0.7054], ["In", 0.6941, 0.5977, 0.7321], ["O", 0.8861, 0.2016, 0.6413], ["O", 0.8882, 0.1817, 0.4905], ["O", 0.8096, 0.2984, 0.8659], ["O", 0.6459, 0.2928, 0.7981], ["In", 0.8399, 0.7065, 0.821], ["In", 0.6169, 0.2279, 0.5922], ["O", 0.9957, 0.0924, 0.5742], ["In", 0.9156, 0.0706, 0.6847], ["O", 0.8807, 0.9428, 0.6326], ["In", 0.2593, 0.3333, 0.677], ["In", 0.3171, 0.2576, 0.575], ["In", 0.0669, 0.2645, 0.751], ["O", 0.4254, 0.4034, 0.4718], ["O", 0.1159, 0.1219, 0.9774], ["In", 0.4856, 0.7882, 0.5079], ["O", 0.7308, 0.144, 0.5479], ["In", 0.5856, 0.1193, 0.6782], ["In", 0.5346, 0.3751, 0.7538], ["In", 0.7654, 0.0314, 0.4983], ["O", 0.7814, 0.8581, 0.7918], ["In", 0.7521, 0.2171, 0.9209], ["In", 0.7237, 0.9646, 0.8422], ["O", 0.6752, 0.0989, 0.9653], ["O", 0.2371, 0.6057, 0.6628], ["O", 0.4264, 0.9103, 0.5522], ["O", 0.4033, 0.1324, 0.4782], ["O", 0.6821, 0.3492, 0.494], ["O", 0.9149, 0.1814, 0.9423], ["In", 0.4222, 0.9465, 0.8231], ["In", 0.8314, 0.3026, 0.5345], ["In", 0.3632, 0.1552, 0.7579], ["In", 0.2291, 0.8697, 0.7559], ["In", 0.9169, 0.1444, 0.8504], ["O", 0.8236, 0.7029, 0.495], ["In", 0.3123, 0.0072, 0.5133], ["O", 0.6145, 0.2839, 0.6519], ["O", 0.1904, 0.8746, 0.5018], ["O", 0.3774, 0.9767, 0.7584], ["In", 0.7992, 0.3268, 0.6804], ["O", 0.045, 0.4077, 0.7974], ["O", 0.6124, 0.8276, 0.9448], ["O", 0.2721, 0.1808, 0.7065], ["In", 0.1118, 0.9024, 0.8514], ["O", 0.862, 0.477, 0.6506], ["In", 0.6957, 0.6876, 0.9187], ["O", 0.034, 0.5299, 0.8851], ["O", 0.0803, 0.0512, 0.6555], ["O", 0.9027, 0.9096, 0.9676], ["O", 0.0663, 0.6022, 0.7171], ["In", 0.2102, 0.5126, 0.8873], ["In", 0.0449, 0.243, 0.6139], ["In", 0.9507, 0.4106, 0.8528], ["O", 0.5681, 0.5971, 0.8871], ["O", 0.3952, 0.7035, 0.9473], ["O", 0.1903, 0.8587, 0.5976], ["O", 0.0589, 0.8425, 0.7564], ["O", 0.574, 0.7339, 0.7397], ["O", 0.1902, 0.3968, 0.7325], ["O", 0.0043, 0.1111, 0.7361], ["O", 0.87, 0.4159, 0.4583], ["O", 0.1665, 0.0665, 0.89], ["O", 0.2055, 0.2148, 0.7878], ["O", 0.5999, 0.5512, 0.6258], ["O", 0.8668, 0.6728, 0.9339], ["O", 0.4172, 0.2963, 0.7923], ["In", 0.709, 0.8595, 0.7348], ["In", 0.0482, 0.9496, 0.6073], ["O", 0.1044, 0.5362, 0.4861], ["O", 0.2828, 0.9268, 0.9579], ["In", 0.9588, 0.7546, 0.7156], ["O", 0.6635, 0.4374, 0.7094], ["O", 0.2233, 0.2077, 0.6241], ["O", 0.9246, 0.3537, 0.7253], ["O", 0.2595, 0.374, 0.8556], ["In", 0.4389, 0.731, 0.8865], ["O", 0.041, 0.0387, 0.8208], ["O", 0.6577, 0.3403, 0.9516], ["In", 0.9471, 0.979, 0.7737], ["O", 0.8412, 0.9191, 0.545], ["O", 0.7486, 0.7968, 0.8701], ["In", 0.9607, 0.8265, 0.5067], ["In", 0.2573, 0.5104, 0.6071], ["O", 0.8143, 0.0846, 0.8025], ["In", 0.726, 0.7759, 0.5457], ["O", 0.1782, 0.4773, 0.9464], ["In", 0.0275, 0.5537, 0.6527], ["O", 0.6509, 0.8714, 0.4942], ["In", 0.6732, 0.4354, 0.8363], ["O", 0.0392, 0.2596, 0.863], ["O", 0.4046, 0.8938, 0.4661], ["In", 0.5386, 0.4579, 0.9264], ["In", 0.5235, 0.4334, 0.6624], ["O", 0.5296, 0.1947, 0.7322], ["O", 0.4814, 0.234, 0.5549], ["O", 0.1307, 0.0979, 0.4645], ["O", 0.0922, 0.6855, 0.9698], ["In", 0.5248, 0.2604, 0.4949], ["O", 0.2271, 0.1294, 0.5449], ["O", 0.2684, 0.8969, 0.6888], ["O", 0.0828, 0.8714, 0.9128], ["In", 0.4479, 0.8569, 0.7075], ["In", 0.2712, 0.4688, 0.4963], ["O", 0.6418, 0.1283, 0.4642], ["O", 0.5742, 0.6762, 0.5429], ["O", 0.1126, 0.3921, 0.6462], ["O", 0.3136, 0.5554, 0.7831], ["In", 0.4588, 0.6591, 0.7829], ["O", 0.9064, 0.4182, 0.9717], ["O", 0.7674, 0.7275, 0.6946], ["O", 0.6305, 0.5846, 0.9669], ["O", 0.7375, 0.3481, 0.5844], ["In", 0.5159, 0.6869, 0.6016], ["In", 0.8194, 0.0581, 0.5915], ["In", 0.9108, 0.8225, 0.9034], ["O", 0.2532, 0.8836, 0.8177], ["In", 0.7646, 0.512, 0.6003], ["O", 0.3243, 0.6741, 0.4986], ["In", 0.9697, 0.5008, 0.7539], ["O", 0.0483, 0.7169, 0.5388], ["O", 0.4318, 0.0612, 0.6454], ["O", 0.2628, 0.681, 0.8845], ["O", 0.856, 0.6371, 0.7602], ["O", 0.4151, 0.4483, 0.7111], ["O", 0.9789, 0.7828, 0.8458], ["O", 0.8707, 0.9231, 0.7185], ["O", 0.4203, 0.3877, 0.9647], ["In", 0.809, 0.7788, 0.6372], ["In", 0.7541, 0.5246, 0.4873], ["In", 0.0034, 0.5459, 0.9458], ["O", 0.3706, 0.1163, 0.8504], ["In", 0.6821, 0.1455, 0.766], ["O", 0.2809, 0.4212, 0.555], ["In", 0.2687, 0.7693, 0.6432], ["O", 0.4458, 0.9184, 0.8878], ["In", 0.1988, 0.1981, 0.8498], ["In", 0.0169, 0.5354, 0.541], ["O", 0.6455, 0.8253, 0.6028], ["In", 0.5124, 0.9479, 0.6071], ["In", 0.2212, 0.7502, 0.5469], ["O", 0.1924, 0.3109, 0.4862], ["In", 0.223, 0.7663, 0.9403], ["O", 0.8897, 0.9274, 0.4637], ["O", 0.9808, 0.7316, 0.6548], ["In", 0.257, 0.5706, 0.7237], ["O", 0.5548, 0.3601, 0.8728], ["O", 0.4798, 0.7738, 0.8272], ["O", 0.8147, 0.6758, 0.5881], ["O", 0.6521, 0.0991, 0.8815], ["In", 0.2623, 0.3926, 0.7944], ["O", 0.6496, 0.0675, 0.6189], ["O", 0.0949, 0.5674, 0.5939], ["O", 0.5918, 0.5296, 0.7842], ["O", 0.3719, 0.3883, 0.6312], ["In", 0.3269, 0.0393, 0.912], ["In", 0.0769, 0.1927, 0.5157], ["O", 0.4471, 0.8029, 0.6453], ["In", 0.0219, 0.0393, 0.9339], ["O", 0.3409, 0.7351, 0.7378], ["In", 0.2576, 0.0618, 0.662], ["In", 0.5269, 0.2056, 0.8436], ["O", 0.456, 0.1233, 0.9406], ["O", 0.5785, 0.0414, 0.8083], ["O", 0.3347, 0.6695, 0.5896]]}, "structure_after_r2scan": {"lattice_angstrom": [[11.81, 0.0, 0.0], [0.0, 11.81, 0.0], [0.0, 0.0, 33.843]], "sites_fractional": [["In", 0.0045, 0.0161, 0.4293], ["In", 0.2556, 0.2431, 0.4376], ["In", 0.0055, 0.4938, 0.4391], ["In", 0.2531, 0.7768, 0.4494], ["In", 0.4975, 0.0201, 0.4355], ["In", 0.767, 0.2572, 0.4438], ["In", 0.4983, 0.5033, 0.4309], ["In", 0.7352, 0.7472, 0.4455], ["P", 0.131, 0.3781, 0.3924], ["P", 0.373, 0.1291, 0.3875], ["P", 0.1278, 0.8701, 0.3956], ["P", 0.3648, 0.6392, 0.3971], ["P", 0.6288, 0.369, 0.3941], ["P", 0.8711, 0.1361, 0.3907], ["P", 0.6257, 0.8788, 0.3962], ["P", 0.8764, 0.6329, 0.3982], ["In", 0.0041, 0.2562, 0.3483], ["In", 0.2479, 0.9962, 0.3485], ["In", 0.9977, 0.7471, 0.3503], ["In", 0.2527, 0.5056, 0.3495], ["In", 0.5047, 0.2542, 0.3477], ["In", 0.749, 0.9993, 0.3496], ["In", 0.5014, 0.7528, 0.3509], ["In", 0.754, 0.5036, 0.3519], ["P", 0.125, 0.125, 0.3053], ["P", 0.375, 0.375, 0.3053], ["P", 0.125, 0.625, 0.3053], ["P", 0.375, 0.875, 0.3053], ["P", 0.625, 0.125, 0.3053], ["P", 0.875, 0.375, 0.3053], ["P", 0.625, 0.625, 0.3053], ["P", 0.875, 0.875, 0.3053], ["In", 0.0, 0.0, 0.2617], ["In", 0.25, 0.25, 0.2617], ["In", 0.0, 0.5, 0.2617], ["In", 0.25, 0.75, 0.2617], ["In", 0.5, 0.0, 0.2617], ["In", 0.75, 0.25, 0.2617], ["In", 0.5, 0.5, 0.2617], ["In", 0.75, 0.75, 0.2617], ["P", 0.125, 0.375, 0.2181], ["P", 0.375, 0.125, 0.2181], ["P", 0.125, 0.875, 0.2181], ["P", 0.375, 0.625, 0.2181], ["P", 0.625, 0.375, 0.2181], ["P", 0.875, 0.125, 0.2181], ["P", 0.625, 0.875, 0.2181], ["P", 0.875, 0.625, 0.2181], ["In", 0.0, 0.25, 0.1745], ["In", 0.25, 0.0, 0.1745], ["In", 0.0, 0.75, 0.1745], ["In", 0.25, 0.5, 0.1745], ["In", 0.5, 0.25, 0.1745], ["In", 0.75, 0.0, 0.1745], ["In", 0.5, 0.75, 0.1745], ["In", 0.75, 0.5, 0.1745], ["P", 0.125, 0.125, 0.1309], ["P", 0.375, 0.375, 0.1309], ["P", 0.125, 0.625, 0.1309], ["P", 0.375, 0.875, 0.1309], ["P", 0.625, 0.125, 0.1309], ["P", 0.875, 0.375, 0.1309], ["P", 0.625, 0.625, 0.1309], ["P", 0.875, 0.875, 0.1309], ["In", 0.9985, 0.0032, 0.0887], ["In", 0.251, 0.2496, 0.0854], ["In", 0.0035, 0.4981, 0.0841], ["In", 0.2552, 0.7423, 0.0862], ["In", 0.5034, 0.9961, 0.0848], ["In", 0.7495, 0.2485, 0.0875], ["In", 0.5039, 0.4939, 0.0857], ["In", 0.7471, 0.7492, 0.087], ["P", 0.1234, 0.3647, 0.0386], ["P", 0.3811, 0.1267, 0.0404], ["P", 0.1186, 0.8704, 0.0474], ["P", 0.3748, 0.6115, 0.0399], ["P", 0.6151, 0.3531, 0.0426], ["P", 0.8773, 0.127, 0.0441], ["P", 0.6204, 0.8608, 0.0394], ["P", 0.8621, 0.6179, 0.042], ["In", 0.9856, 0.2467, 0.9915], ["In", 0.2281, 0.0125, 0.0072], ["In", 0.972, 0.7689, 0.005], ["In", 0.274, 0.4627, 0.9941], ["In", 0.5044, 0.2248, 0.9843], ["In", 0.767, 0.9852, 0.0034], ["In", 0.509, 0.7126, 0.9907], ["In", 0.7438, 0.4691, 0.9997], ["O", 0.738, 0.1289, 0.7062], ["In", 0.5618, 0.9737, 0.9285], ["O", 0.9878, 0.2604, 0.5603], ["O", 0.6243, 0.6037, 0.4587], ["O", 0.8531, 0.9797, 0.8846], ["O", 0.8379, 0.4689, 0.5415], ["O", 0.7976, 0.5082, 0.8379], ["O", 0.5813, 0.9312, 0.7078], ["In", 0.6761, 0.5684, 0.7318], ["O", 0.8723, 0.1634, 0.6378], ["O", 0.8789, 0.178, 0.4898], ["O", 0.7906, 0.2739, 0.8652], ["O", 0.6306, 0.2654, 0.7961], ["In", 0.8233, 0.6806, 0.8227], ["In", 0.6043, 0.1998, 0.5906], ["O", 0.9872, 0.008, 0.5734], ["In", 0.8966, 0.0397, 0.6844], ["O", 0.8486, 0.9128, 0.6369], ["In", 0.2467, 0.3045, 0.6758], ["In", 0.3049, 0.2468, 0.5756], ["In", 0.0479, 0.237, 0.7499], ["O", 0.4015, 0.4011, 0.4713], ["O", 0.1074, 0.1107, 0.9776], ["In", 0.4745, 0.7781, 0.5058], ["O", 0.7244, 0.1243, 0.5489], ["In", 0.5706, 0.0897, 0.6771], ["In", 0.5186, 0.3447, 0.7514], ["In", 0.7481, 0.0171, 0.4973], ["O", 0.7665, 0.8313, 0.793], ["In", 0.7377, 0.1926, 0.9212], ["In", 0.7068, 0.9411, 0.8426], ["O", 0.6649, 0.0767, 0.965], ["O", 0.225, 0.5819, 0.6641], ["O", 0.4059, 0.8618, 0.5572], ["O", 0.3856, 0.1439, 0.4755], ["O", 0.6697, 0.3374, 0.496], ["O", 0.9033, 0.1633, 0.9418], ["In", 0.4067, 0.9217, 0.8236], ["In", 0.8205, 0.2838, 0.5377], ["In", 0.3446, 0.1267, 0.7556], ["In", 0.2145, 0.8415, 0.7567], ["In", 0.8983, 0.1205, 0.8499], ["O", 0.8252, 0.6746, 0.5003], ["In", 0.2697, 0.0248, 0.4992], ["O", 0.5985, 0.2542, 0.651], ["O", 0.1664, 0.8777, 0.5039], ["O", 0.3648, 0.9496, 0.7597], ["In", 0.7836, 0.2962, 0.6757], ["O", 0.0133, 0.3758, 0.7953], ["O", 0.5968, 0.8066, 0.9443], ["O", 0.252, 0.1489, 0.7044], ["In", 0.0964, 0.8761, 0.8523], ["O", 0.8428, 0.4566, 0.6514], ["In", 0.68, 0.6655, 0.9187], ["O", 0.0173, 0.5055, 0.8845], ["O", 0.0578, 0.0142, 0.6529], ["O", 0.8953, 0.8972, 0.968], ["O", 0.0412, 0.5748, 0.7149], ["In", 0.1938, 0.4925, 0.8861], ["In", 0.0385, 0.1611, 0.6082], ["In", 0.9323, 0.3863, 0.8528], ["O", 0.5506, 0.5755, 0.8876], ["O", 0.3804, 0.6857, 0.9476], ["O", 0.1998, 0.8614, 0.6088], ["O", 0.0438, 0.8132, 0.7569], ["O", 0.5601, 0.7072, 0.7405], ["O", 0.1725, 0.3691, 0.7328], ["O", 0.9868, 0.0823, 0.7356], ["O", 0.8615, 0.4087, 0.458], ["O", 0.1513, 0.0458, 0.8904], ["O", 0.1871, 0.1865, 0.7868], ["O", 0.5847, 0.5283, 0.6241], ["O", 0.8519, 0.6541, 0.9336], ["O", 0.4009, 0.2673, 0.7902], ["In", 0.695, 0.8294, 0.7365], ["In", 0.0216, 0.868, 0.6154], ["O", 0.0814, 0.5605, 0.4923], ["O", 0.2666, 0.9107, 0.9579], ["In", 0.9427, 0.7296, 0.7151], ["O", 0.6448, 0.4104, 0.7073], ["O", 0.2112, 0.175, 0.6233], ["O", 0.9077, 0.3234, 0.721], ["O", 0.2365, 0.3511, 0.8541], ["In", 0.4227, 0.7086, 0.8869], ["O", 0.0243, 0.0126, 0.8217], ["O", 0.6362, 0.3123, 0.9492], ["In", 0.9325, 0.9513, 0.7744], ["O", 0.8073, 0.9024, 0.5449], ["O", 0.731, 0.7734, 0.8705], ["In", 0.9799, 0.8827, 0.5203], ["In", 0.2251, 0.4882, 0.6065], ["O", 0.7983, 0.059, 0.8014], ["In", 0.7138, 0.7513, 0.5438], ["O", 0.1665, 0.4665, 0.9457], ["In", 0.0086, 0.5269, 0.6515], ["O", 0.6395, 0.8482, 0.4926], ["In", 0.6571, 0.4062, 0.8349], ["O", 0.0208, 0.2351, 0.8624], ["O", 0.3846, 0.8991, 0.4679], ["In", 0.526, 0.4354, 0.9258], ["In", 0.5075, 0.4058, 0.6591], ["O", 0.513, 0.1647, 0.7308], ["O", 0.4684, 0.2213, 0.5543], ["O", 0.1342, 0.1024, 0.4617], ["O", 0.0789, 0.6707, 0.9705], ["In", 0.5091, 0.26, 0.4948], ["O", 0.2056, 0.1357, 0.5411], ["O", 0.2538, 0.8701, 0.6926], ["O", 0.0664, 0.8525, 0.9135], ["In", 0.435, 0.8336, 0.7096], ["In", 0.2482, 0.4812, 0.4994], ["O", 0.6283, 0.1171, 0.4655], ["O", 0.5599, 0.6549, 0.5402], ["O", 0.1149, 0.3825, 0.6451], ["O", 0.2974, 0.5261, 0.7822], ["In", 0.4423, 0.6312, 0.7832], ["O", 0.8945, 0.4063, 0.9728], ["O", 0.7559, 0.6968, 0.6952], ["O", 0.6187, 0.5663, 0.9675], ["O", 0.723, 0.3245, 0.5876], ["In", 0.4948, 0.6588, 0.5978], ["In", 0.8053, 0.0252, 0.5921], ["In", 0.8928, 0.8064, 0.9047], ["O", 0.2364, 0.8609, 0.8181], ["In", 0.7508, 0.4901, 0.5996], ["O", 0.3094, 0.6784, 0.5003], ["In", 0.9448, 0.4707, 0.7512], ["O", 0.0392, 0.7606, 0.5583], ["O", 0.4162, 0.0224, 0.6492], ["O", 0.2456, 0.6619, 0.8842], ["O", 0.8358, 0.6083, 0.7613], ["O", 0.3959, 0.4122, 0.7081], ["O", 0.9614, 0.7599, 0.8472], ["O", 0.8551, 0.8941, 0.7203], ["O", 0.4058, 0.3733, 0.9649], ["In", 0.7776, 0.7516, 0.6377], ["In", 0.7432, 0.5068, 0.4892], ["In", 0.9906, 0.5323, 0.9455], ["O", 0.3539, 0.0935, 0.8501], ["In", 0.6653, 0.1162, 0.7646], ["O", 0.2676, 0.409, 0.5542], ["In", 0.265, 0.7418, 0.6471], ["O", 0.4302, 0.8956, 0.8876], ["In", 0.1797, 0.173, 0.849], ["In", 0.9689, 0.5957, 0.5425], ["O", 0.6291, 0.7922, 0.6024], ["In", 0.495, 0.9141, 0.6091], ["In", 0.2343, 0.7753, 0.5527], ["O", 0.1625, 0.3326, 0.4805], ["In", 0.2102, 0.7482, 0.9408], ["O", 0.8947, 0.9322, 0.4699], ["O", 0.9704, 0.7202, 0.653], ["In", 0.2391, 0.5409, 0.7233], ["O", 0.5329, 0.3386, 0.8703], ["O", 0.4613, 0.7475, 0.8269], ["O", 0.8108, 0.6543, 0.5875], ["O", 0.6326, 0.077, 0.8813], ["In", 0.2482, 0.3626, 0.7931], ["O", 0.6285, 0.0375, 0.6174], ["O", 0.0621, 0.5515, 0.5926], ["O", 0.5727, 0.4998, 0.7827], ["O", 0.3567, 0.3607, 0.6279], ["In", 0.3134, 0.0196, 0.9115], ["In", 0.0641, 0.2092, 0.5082], ["O", 0.4414, 0.7693, 0.6488], ["In", 0.0134, 0.0225, 0.9356], ["O", 0.3267, 0.7065, 0.7387], ["In", 0.2373, 0.0244, 0.6591], ["In", 0.5117, 0.1796, 0.8433], ["O", 0.4407, 0.1008, 0.9417], ["O", 0.5633, 0.015, 0.8082], ["O", 0.3135, 0.6466, 0.591]]}, "definitions": "The barrier for holes is the channel's valence edge less the insulator's, and that for electrons is the insulator's conduction edge less the channel's. By our own rule, the glass's valence edge passes over one filled level for every 20 anions, which in oxides usually puts it 0.2 to 0.7 eV under the highest, and with nitrogen can put it further. Its conduction edge passes over up to as many empty levels that are spread over fewer than ten atoms.", "notes_on_the_results": {"why_null": "Most of this design's stacks have no gap, so charge can cross their interfaces and pin the line-up. The mean barriers are left null, as are those of each stack with no gap."}, "run_times": ["r²SCAN and HSE06 on the channel's crystal in our DFT code (8 atoms): 28 s on 16 vCPUs (AMD EPYC).", "melt, quench and vibrations of the glass with PET-MAD, 6 runs (115 atoms): 1,498 to 3,510 s each on 4 vCPUs (AMD EPYC, Intel Xeon).", "r²SCAN relaxation of the glass in our DFT code, 6 runs (115 atoms): 99 to 531 s each on 16 vCPUs (AMD EPYC, Intel Xeon).", "levels of the glass in our DFT code, once with HSE06 and twice with dielectric-dependent PBE0, 6 runs (115 atoms): 359 to 813 s each on 16 vCPUs (AMD EPYC, Intel Xeon).", "melt and quench of the insulator on the channel with PET-MAD, 10 runs (260 atoms): 1,040 to 4,468 s each on 16 vCPUs (AMD EPYC, Intel Xeon).", "r²SCAN relaxation of the stack in our DFT code, 10 runs (260 atoms): 276 to 1,397 s each on 16 vCPUs (AMD EPYC, Intel Xeon)."]}